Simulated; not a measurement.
{"formula": "Tl4Ba3O9", "space_group": "R3", "property": "refractive index and optical absorption", "method": {"name": "r²SCAN by independent particles, moved to HSE06's gap, without excitons, local fields, phonons or spin–orbit coupling", "program": "dft", "known_error": "In our tests on 54 crystals with direct gaps over 1.2 eV, it missed the refractive index measured below the gap by 3% on average, while Abbe numbers were about a quarter too high, and absorption near the edge was often only half the measured."}, "caution": "Some of these results are doubtful; see the notes after them.", "values": {"refractive_index_at_long_wavelengths": 2.38, "electronic_permittivity": 5.64, "refractive_index_at_589_nm": 2.69, "refractive_index_at_589_nm_by_polarisation": {"across c": 2.64, "along c": 2.82}, "birefringence_at_long_wavelengths": 0.04, "birefringence_at_589_nm": 0.184, "abbe_number": null, "onset_of_direct_absorption_at_1_per_μm_eV": 1.72, "onset_above_band_gap_eV": 0.77, "onset_of_direct_absorption_at_10_per_μm_eV": 2.28, "direct_absorption_at_589_nm_per_μm": 7.2, "efficiency_of_an_ideal_solar_cell_0.5_μm_thick_by_direct_absorption_percent": 15.1}, "structure": {"cell": {"a": 6.081, "c": 25.462}, "sites": [["Tl", "3a", 0, 0, 0], ["Tl", "3a", 0, 0, 0.1227], ["Tl", "3a", 0, 0, 0.4409], ["Tl", "3a", 0, 0, 0.5644], ["Ba", "3a", 0, 0, 0.2723], ["Ba", "3a", 0, 0, 0.698], ["Ba", "3a", 0, 0, 0.8637], ["O", "9b", 0.0168, 0.5819, 0.7268], ["O", "9b", 0.0977, 0.3361, 0.6148], ["O", "9b", 0.1104, 0.7665, 0.1735]], "relaxed_in": "r²SCAN", "starting_structure": "a calculated one from the Alexandria database"}, "ground_state": {"method": "r²SCAN", "program": "dft", "energy_above_hull_meV_per_atom": 57, "magnetic_order": "none"}, "notes_on_the_results": {"notes": ["Every transition is moved up by 0.54 eV, which makes the least direct gap 0.98 eV, as in HSE06. The band gap in HSE06 is 0.95 eV, and without phonons nothing is absorbed between the two.", "The transition across r²SCAN's least direct gap, at Γ, is weak: its Kane energy 2|p|²/m is 0.02 eV, as a mean over polarisations (0.03 across c and 0.00 along c). That is summed over the 2 transitions within about 0.03 eV of the lowest. The first transition at that point whose mean Kane energy is 1 eV or more lies 0.75 eV higher.", "Direct absorption that is under 1 per μm, but can still matter in a thick piece, begins at the least direct gap of 0.98 eV.", "Some polarisation reaches 1 per μm at 1.71 eV, and at 1.92 eV all of them do, a spread of 0.21 eV. By axis, it is first reached at 1.71 eV across c and 1.92 eV along c.", "Up to 8 eV, the mean ε₂, smoothed by 0.1 eV, has peaks of 3.4 at 3.7 eV, 3.7 at 4.5 eV and 4.3 at 7.0 eV.", "Light of 589 nm lies above the direct gap, so the index there is the real part of a complex one, which we haven't tested and which can change fast with the wavelength. The mean index doesn't rise from 656 nm to 486, where it is 2.72 and 2.59, so it has no Abbe number.", "Sunlight (AM1.5G) offers 51.0 mA/cm² above the band gap of 0.95 eV, of which a film 500 nm thick on a mirror, with no reflection at its front, absorbs 25.5. With only the radiative loss of a perfect absorber with that gap, a film's efficiency would be 15.1%. That is as uncertain as the absorption near the edge.", "The shift exceeds the gap that it corrects, so the strength of the absorption near the edge is uncertain. If p, d or f levels of Tl form a band edge, spin–orbit coupling mixes them, which can brighten a weak or forbidden transition, though not one that parity forbids, and can shrink the spread between polarisations.", "The onsets share the error of HSE06's gap. In our tests on 27 semiconductors to which it gave under 1 eV, HSE06 missed the measured gap by 0.2 eV on average.", "The remaining notes are on the crystal's structure and ground state.", "In r²SCAN, a gap as narrow as this crystal's is often half the real one, or less."]}, "run_times": {"this_property": ["HSE06 single point with band energies (16 atoms, 81 k-points, bands at 3 k-points): 88 s on 16 vCPUs (Intel Xeon).", "r²SCAN single point with independent-particle optics (16 atoms, 196 k-points, 138 bands, k·p interpolation between the k-points): 48 s on 16 vCPUs (Intel Xeon).", "r²SCAN single point with independent-particle optics (16 atoms, 196 k-points, 1 k-point for the optics, 35 empty bands): 19 s on 16 vCPUs (Intel Xeon).", "Together these used 41 vCPU-minutes."]}}